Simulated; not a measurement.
{"subject": "A step of wet etching: the Si–P bond of Si(OH)₃–PH₂, attacked in water by peracetic acid, as an oxidant, with 3 further water molecules", "context": "The cluster is a free molecule that stands for one site of phosphorus-doped silicon, with no lattice to hold it. The etchant is met in mixtures of HF, H₂O₂ and acetic acid. Clusters and etchants are crossed systematically, so this needn't be a workable etch, and one step's rate isn't a film's etch rate.", "cluster_smiles": "O[Si:1](O)(O)[PH2:2]", "etchant_smiles": "[OH:3][O:4]C(C)=O", "numbered_atoms": "1 is the centre, 2 leaves it, and 3 or an atom like it attacks, and parts from 4. Protons on N, O, S and halogens are free to move, so the names are of the starting forms.", "total_charge": 0, "method": {"search": "A learned potential (OrbMol-v2), with a correction for the solvent that we fitted to DFT, searched at random for the complexes, intermediates and saddles, with protons passing directly or by way of the other molecules. It kept only paths on which the named etchant breaks the named bond, though a water may bind the centre too, and which leave the cluster's other bonds whole. So an attack by another of the molecules, on another bond or on a capping group may be faster. Most of that search ran on a quicker network that we taught to copy the potential, which then refined the lowest. A further search sought only a 1,2-shift, in which the oxidant's O binds one end of the bond, and the other end moves on to it as the oxidant splits. All structures are closed shells, so no path by way of radicals, or of the solid's own electrons and holes, was searched.", "structures_and_vibrations": "B3LYP-D4 in PySCF, in a C-PCM continuum of water with SMD's radii (but at least 2 Å for metals), then converged the lowest candidates, followed each saddle downhill to both its ends by relaxations in short steps, and gave the vibrations, by differences of its forces. Its basis is def2-SVP on H to F, and def2-TZVP on heavier atoms without the main groups' f functions, with diffuse functions on N, chalcogens and halogens. Every structure, vibration and energy here is from DFT or beyond. ", "energies": "Final energies are single points by PySCF, in the def2-TZVPD basis with density fitting, in SMD's continuum of water at 25 °C, with SMD18's radii for Br and I and at least 2 Å for each metal. Elements past Kr have def2's scalar-relativistic core potentials, and there is no other relativity, no spin–orbit coupling and no counterpoise correction. The second continuum is C-PCM, with 1.2 times the van der Waals radii (1.32 Å for H, and at least 2.4 Å for metals) and no surface tensions. The values in a vacuum are on the same structures. There most ions with two or more negative charges don't bind their last electrons, which only the basis holds in. CCSD(T) is a composite estimate of its basis limit in a vacuum, with ωB97M-V's solvation energy added: Hartree–Fock in quadruple zeta, MP2's correlation extrapolated from triple and quadruple zeta (both by PySCF), and Psi4's DLPNO-CCSD(T) less its local MP2 in triple zeta, with its normal cut-offs, but for a tight one on pairs and looser ones on triples. The bases are jun-cc-pV(n+d)Z for H, B to F and Al to Cl, cc-pwCVnZ for the d block, and aug-cc-pwCVnZ less its highest diffuse shell for the heavier p block, with core potentials from Cu on. The d block's outer cores and the heavier p block's d shells are correlated, and other cores are frozen. On 14 small reactions of ours, the local approximation was 0.014 eV (0.6% of their mean size) from canonical CCSD(T) on average, and at most 0.04 eV (3%), and bound every complex a little too weakly.", "charges_and_bond_orders": "Charges, Wiberg's bond orders (both in intrinsic atomic orbitals) and frontier levels are ωB97M-V's in SMD. Atoms are numbered by their lines in that point's own structure, and angles are in degrees.", "free_energies": "A free energy adds to each method's energy the zero-point and thermal terms of a rigid rotor and harmonic oscillator, with Grimme's free-rotor entropy for soft modes, at 1 mol/L. Each state is the lowest arrangement that was found for it, with no symmetry number or entropy of conformers, so values are for one bond. Changes of conformer and of hydrogen bonds, the moves of protons away from an intermediate's centre or within the reactants' and products' complexes, and a metal's uptake of water are all taken to be fast.", "barriers_and_rates": "The barrier is the largest rise in free energy along the path, from the separate reactants, their complex, or any intermediate that is reached before that rise's top. B3LYP-D4, with estimated thermal terms, judges which minima off the path are so reached. But where such a minimum seemed deep enough to raise the barrier, and its way in lay within about 30 kJ/mol of that top, ωB97M-V at 25 °C settles it for all methods. Every method's barrier is along the path that is lowest by ωB97M-V, which needn't be its own lowest. Rates are Eyring's, with no tunnelling or recrossing. The continuum is that of pure water at 25 °C at every temperature, which is a rough stand-in for a hot or concentrated bath, and its own entropy is counted in the energy. Bringing molecules together costs a gas's entropy here, so a barrier from the separate reactants probably grows too fast with temperature, by roughly 15 kJ/mol in 100 K, and these rates give no reliable activation energy."}, "known_errors": "These calculations missed their check against measurements, in every method. On 31 measured rates of molecules in water, ωB97M-V's barriers are 13 kJ/mol (17%) off on average, which is over a hundredfold in rate. It orders 49 of 53 clearly different pairs of molecules' rates rightly, but its differences are about as far off as the measured ones are large. Against 19 etch rates of Si, Ge and their compounds, each taken as one site's barrier, it's 27 kJ/mol (30%) off, and orders only 16 of 21 clear pairs rightly, so it doesn't predict selectivities. Its 22 activation energies are 30 kJ/mol (51%) too low on average. No molecule tested an oxidation, fluoride's attack on Si, or any bond of Si or Ge but Si–O, and nothing tested HfO₂, ZrO₂, a low-k film or any III–V compound but AlN. In our oxidations by peroxides, ωB97M-V is on average 14 kJ/mol (about 12% of the barrier) above CCSD(T) at 100 highest saddles whose O–O is over 1.7 Å, by up to 49, but on average level with it at 292 shorter ones. So a barrier with a long O–O is probably too high, and its choice between two mechanisms with unlike O–O lengths is unreliable. The products' complex is the lowest oxidised form that was found, which may lie further steps beyond the last saddle. In our own tests, three new searches in place of the one, with an earlier and less thorough way of following them up, moved 102 barriers by 4 kJ/mol (6%) on average, 13 of them by over 10, and by at most 26. Converging and vibrating the structures again in a triple-zeta basis on every atom moved 21 smaller cases' barriers by 1.2 kJ/mol (1.4%) on average, and by at most 4. The forces leave out the grid's response. Adding it, on a finer grid, moved 34 structures' free energies by 0.3 kJ/mol on average (0.4% of a typical barrier), and by at most 3.", "separate_reactants": {"about": "The zero of every level is the cluster alone at 1 mol/L, and the etchant together with its waters at 1 mol/L, each in the continuum.", "cluster": {"centre": "Si2", "centre's_charge": 1.67, "centre's_neighbours": [{"atoms": "Si2–P5", "group": "PH₂, which leaves", "length_ang": 2.25, "bond_order": 0.91, "charge": -0.21}, {"atoms": "Si2–O1", "group": "OH", "length_ang": 1.644, "bond_order": 0.74, "charge": -0.92, "hydrogen_bonds_accepted": 0, "angle_from_the_leaving_atom": 110}, {"atoms": "Si2–O3", "group": "OH", "length_ang": 1.647, "bond_order": 0.73, "charge": -0.92, "hydrogen_bonds_accepted": 0, "angle_from_the_leaving_atom": 109}, {"atoms": "Si2–O4", "group": "OH", "length_ang": 1.64, "bond_order": 0.75, "charge": -0.91, "hydrogen_bonds_accepted": 0, "angle_from_the_leaving_atom": 117}], "highest_filled_eV": -9.519, "lowest_empty_eV": 0.674}, "etchant_with_its_waters": {"molecules": "C₂H₄O₃ + 3 H₂O", "highest_filled_eV": -11.032}}, "mechanism": "oxidation in several steps", "lowest_path_found": [{"point": "the reactants' complex", "molecules": "SiH₅PO₃ + C₂H₄O₃ + 3 H₂O", "free_energy_at_25_C_kJ_per_mol": {"ωB97M-V": 19.9, "PBE0-D3(BJ)": 16.5, "r²SCAN-D4": 15.6, "LC-ωPBE-D3(BJ)": 21.4, "ωB97M-V in C-PCM": 24.7}, "energy_without_thermal_terms_by_ωB97M-V_kJ_per_mol": -42.1, "centre": "Si2", "centre's_charge": 1.65, "centre's_neighbours": [{"atoms": "Si2–P5", "group": "PH₂, which leaves", "length_ang": 2.253, "bond_order": 0.9, "charge": -0.21}, {"atoms": "Si2–O1", "group": "OH", "length_ang": 1.645, "bond_order": 0.74, "charge": -0.91, "hydrogen_bonds_accepted": 0, "angle_from_the_leaving_atom": 115}, {"atoms": "Si2–O3", "group": "OH", "length_ang": 1.643, "bond_order": 0.73, "charge": -0.9, "hydrogen_bonds_accepted": 1, "angle_from_the_leaving_atom": 110}, {"atoms": "Si2–O4", "group": "OH", "length_ang": 1.638, "bond_order": 0.76, "charge": -0.94, "hydrogen_bonds_accepted": 0, "angle_from_the_leaving_atom": 109}], "imaginary_modes_counted_as_real_per_cm": ["21i"]}, {"point": "saddle 1", "what": "Between the two ends of its descents, P5–O6 forms, O6–O7 breaks and H19 moves from O6 to O13.", "unstable_mode_per_cm": "501i", "that_mode_mostly_changes": ["O6–O7", "P5–O6"], "free_energy_at_25_C_kJ_per_mol": {"ωB97M-V": 88.3, "PBE0-D3(BJ)": 67.9, "r²SCAN-D4": 40.0, "LC-ωPBE-D3(BJ)": 105.9, "ωB97M-V in C-PCM": 89.6}, "energy_without_thermal_terms_by_ωB97M-V_kJ_per_mol": 32.0, "centre": "Si2", "centre's_charge": 1.67, "centre's_neighbours": [{"atoms": "Si2–P5", "group": "PH₂(O), which leaves", "length_ang": 2.262, "bond_order": 0.85, "charge": -0.08}, {"atoms": "Si2–O1", "group": "OH", "length_ang": 1.643, "bond_order": 0.74, "charge": -0.91, "hydrogen_bonds_accepted": 0, "angle_from_the_leaving_atom": 115}, {"atoms": "Si2–O3", "group": "OH", "length_ang": 1.632, "bond_order": 0.77, "charge": -0.94, "hydrogen_bonds_accepted": 0, "angle_from_the_leaving_atom": 108}, {"atoms": "Si2–O4", "group": "OH", "length_ang": 1.628, "bond_order": 0.77, "charge": -0.94, "hydrogen_bonds_accepted": 0, "angle_from_the_leaving_atom": 108}], "other_changing_bonds": [{"atoms": "P5–O6", "length_ang": 2.4, "bond_order": 0.24}, {"atoms": "O6–O7", "length_ang": 1.67, "bond_order": 0.72}]}, {"point": "intermediate 1", "what": "an intermediate with the bond whole, after the oxidant has split", "molecules": "SiH₅PO₄ + C₂H₄O₂ + 3 H₂O", "free_energy_at_25_C_kJ_per_mol": {"ωB97M-V": -307.7, "PBE0-D3(BJ)": -318.3, "r²SCAN-D4": -317.5, "LC-ωPBE-D3(BJ)": -322.7, "ωB97M-V in C-PCM": -312.0}, "energy_without_thermal_terms_by_ωB97M-V_kJ_per_mol": -372.6, "centre": "Si2", "centre's_charge": 1.67, "centre's_neighbours": [{"atoms": "Si2–P5", "group": "PH₂(O), which leaves", "length_ang": 2.282, "bond_order": 0.73, "charge": 0.94}, {"atoms": "Si2–O1", "group": "OH", "length_ang": 1.62, "bond_order": 0.79, "charge": -0.93, "hydrogen_bonds_accepted": 0, "angle_from_the_leaving_atom": 107}, {"atoms": "Si2–O3", "group": "OH", "length_ang": 1.618, "bond_order": 0.8, "charge": -0.93, "hydrogen_bonds_accepted": 0, "angle_from_the_leaving_atom": 109}, {"atoms": "Si2–O4", "group": "OH", "length_ang": 1.635, "bond_order": 0.74, "charge": -0.9, "hydrogen_bonds_accepted": 1, "angle_from_the_leaving_atom": 106}]}, {"point": "saddle 2", "what": "Between the two ends of its descents, Si2–O12 forms.", "unstable_mode_per_cm": "108i", "that_mode_mostly_changes": ["Si2–O12"], "free_energy_at_25_C_kJ_per_mol": {"ωB97M-V": -285.5, "PBE0-D3(BJ)": -283.0, "r²SCAN-D4": -288.6, "LC-ωPBE-D3(BJ)": -294.1, "ωB97M-V in C-PCM": -283.4}, "energy_without_thermal_terms_by_ωB97M-V_kJ_per_mol": -356.9, "centre": "Si2", "centre's_charge": 1.63, "centre's_neighbours": [{"atoms": "Si2–P5", "group": "PH₂(O), which leaves", "length_ang": 2.288, "bond_order": 0.73, "charge": 0.96}, {"atoms": "Si2–O1", "group": "OH", "length_ang": 1.646, "bond_order": 0.74, "charge": -0.91, "hydrogen_bonds_accepted": 0, "angle_from_the_leaving_atom": 115}, {"atoms": "Si2–O3", "group": "OH", "length_ang": 1.626, "bond_order": 0.79, "charge": -0.92, "hydrogen_bonds_accepted": 0, "angle_from_the_leaving_atom": 116}, {"atoms": "Si2–O4", "group": "OH", "length_ang": 1.672, "bond_order": 0.67, "charge": -0.93, "hydrogen_bonds_accepted": 0, "angle_from_the_leaving_atom": 97}, {"atoms": "Si2–O12", "group": "OH₂", "length_ang": 2.383, "bond_order": 0.18, "charge": -0.76, "hydrogen_bonds_accepted": 0, "angle_from_the_leaving_atom": 76}]}, {"point": "intermediate 2", "what": "an adduct, after the oxidant has split", "molecules": "SiH₇PO₅ + C₂H₄O₂ + 2 H₂O", "free_energy_at_25_C_kJ_per_mol": {"ωB97M-V": -296.0, "PBE0-D3(BJ)": -300.1, "r²SCAN-D4": -302.5, "LC-ωPBE-D3(BJ)": -311.7, "ωB97M-V in C-PCM": -295.6}, "energy_without_thermal_terms_by_ωB97M-V_kJ_per_mol": -369.7, "centre": "Si2", "centre's_charge": 1.65, "centre's_neighbours": [{"atoms": "Si2–P5", "group": "PH₂(O), which leaves", "length_ang": 2.299, "bond_order": 0.69, "charge": 0.9}, {"atoms": "Si2–O1", "group": "OH", "length_ang": 1.662, "bond_order": 0.72, "charge": -0.91, "hydrogen_bonds_accepted": 0, "angle_from_the_leaving_atom": 117}, {"atoms": "Si2–O3", "group": "OH", "length_ang": 1.661, "bond_order": 0.73, "charge": -0.91, "hydrogen_bonds_accepted": 0, "angle_from_the_leaving_atom": 116}, {"atoms": "Si2–O4", "group": "OH", "length_ang": 1.718, "bond_order": 0.6, "charge": -0.95, "hydrogen_bonds_accepted": 0, "angle_from_the_leaving_atom": 88}, {"atoms": "Si2–O12", "group": "OH₂", "length_ang": 1.903, "bond_order": 0.39, "charge": -0.73, "hydrogen_bonds_accepted": 0, "angle_from_the_leaving_atom": 89}]}, {"point": "saddle 3", "what": "Between the two ends of its descents, Si2–P5 breaks, H19 moves from O7 to O6, H23 moves from O11 to O13, H26 moves from O12 to O11 and H28 moves from O13 to O10.", "unstable_mode_per_cm": "697i", "that_mode_mostly_changes": ["O7–H19", "O6–H19"], "free_energy_at_25_C_kJ_per_mol": {"ωB97M-V": -297.7, "PBE0-D3(BJ)": -301.4, "r²SCAN-D4": -308.1, "LC-ωPBE-D3(BJ)": -310.6, "ωB97M-V in C-PCM": -295.1}, "energy_without_thermal_terms_by_ωB97M-V_kJ_per_mol": -358.4, "note": "By ωB97M-V, with the thermal terms, it lies under a neighbouring minimum, and so is no barrier from that side.", "centre": "Si2", "centre's_charge": 1.72, "centre's_neighbours": [{"atoms": "Si2–P5", "group": "PH₂(O), which leaves", "length_ang": 2.46, "bond_order": 0.56, "charge": 0.81}, {"atoms": "Si2–O1", "group": "OH", "length_ang": 1.655, "bond_order": 0.73, "charge": -0.9, "hydrogen_bonds_accepted": 0, "angle_from_the_leaving_atom": 92}, {"atoms": "Si2–O3", "group": "OH", "length_ang": 1.658, "bond_order": 0.72, "charge": -0.91, "hydrogen_bonds_accepted": 0, "angle_from_the_leaving_atom": 94}, {"atoms": "Si2–O4", "group": "OH", "length_ang": 1.643, "bond_order": 0.72, "charge": -0.94, "hydrogen_bonds_accepted": 0, "angle_from_the_leaving_atom": 89}, {"atoms": "Si2–O12", "group": "OH₂", "length_ang": 1.861, "bond_order": 0.41, "charge": -0.7, "hydrogen_bonds_accepted": 0, "angle_from_the_leaving_atom": 177}], "other_changing_bonds": [{"atoms": "O6–H19", "length_ang": 1.182, "bond_order": 0.44}, {"atoms": "O7–H19", "length_ang": 1.232, "bond_order": 0.39}, {"atoms": "O11–H26", "length_ang": 1.5, "bond_order": 0.2}, {"atoms": "O12–H26", "length_ang": 1.037, "bond_order": 0.62}]}, {"point": "the products' complex", "molecules": "SiH₄O₄ + C₂H₄O₂ + H₃PO + 2 H₂O", "free_energy_at_25_C_kJ_per_mol": {"ωB97M-V": -409.5, "PBE0-D3(BJ)": -401.3, "r²SCAN-D4": -410.8, "LC-ωPBE-D3(BJ)": -416.9, "ωB97M-V in C-PCM": -409.7}, "energy_without_thermal_terms_by_ωB97M-V_kJ_per_mol": -477.6, "centre": "Si2", "centre's_charge": 1.94, "centre's_neighbours": [{"atoms": "Si2–P5", "group": "PH₃(O), which leaves", "length_ang": 4.405, "bond_order": 0, "charge": 1.26}, {"atoms": "Si2–O1", "group": "OH", "length_ang": 1.627, "bond_order": 0.77, "charge": -0.94, "hydrogen_bonds_accepted": 0}, {"atoms": "Si2–O3", "group": "OH", "length_ang": 1.649, "bond_order": 0.71, "charge": -0.9, "hydrogen_bonds_accepted": 1}, {"atoms": "Si2–O4", "group": "OH", "length_ang": 1.633, "bond_order": 0.76, "charge": -0.93, "hydrogen_bonds_accepted": 0}, {"atoms": "Si2–O6", "group": "OH", "length_ang": 1.641, "bond_order": 0.74, "charge": -0.93, "hydrogen_bonds_accepted": 1}]}], "barrier": {"at_25_C_kJ_per_mol": {"ωB97M-V": 88.3, "PBE0-D3(BJ)": 67.9, "r²SCAN-D4": 40.0, "LC-ωPBE-D3(BJ)": 105.9, "ωB97M-V in C-PCM": 89.6}, "range_over_the_methods_kJ_per_mol": 65.9, "that_range_as_percent_of_ωB97M-V's_barrier": 75, "by_ωB97M-V_it_runs": "from the separate reactants to saddle 1", "its_parts_by_ωB97M-V_kJ_per_mol": {"energy_in_a_vacuum": 38.9, "the_continuum": -7.0, "zero_point_energy": 4.8, "thermal_enthalpy": -0.4, "minus_T_times_entropy": 51.9}, "the_same_rise_by_the_structures'_B3LYP-D4_kJ_per_mol": 51.1}, "rates": [{"celsius": 25, "barrier_by_ωB97M-V_kJ_per_mol": 88.3, "log10_of_the_rate_per_second_with_1_mol_per_L_of_etchant": {"ωB97M-V": -2.7, "PBE0-D3(BJ)": 0.9, "r²SCAN-D4": 5.8, "LC-ωPBE-D3(BJ)": -5.8, "ωB97M-V in C-PCM": -2.9}, "log10_of_the_dilute_rate_constant_from_the_separate_reactants_by_ωB97M-V_L_per_mol_s": -2.7}, {"celsius": 80, "barrier_by_ωB97M-V_kJ_per_mol": 98.3, "log10_of_the_rate_per_second_with_1_mol_per_L_of_etchant": {"ωB97M-V": -1.7, "PBE0-D3(BJ)": 1.3, "r²SCAN-D4": 5.5, "LC-ωPBE-D3(BJ)": -4.3, "ωB97M-V in C-PCM": -1.9}}], "another_path": {"mechanism": "oxidation in several steps", "points": ["the reactants' complex", {"point": "saddle 4", "what": "Between the two ends of its descents, P5–O6 forms and O6–O7 breaks.", "unstable_mode_per_cm": "502i", "that_mode_mostly_changes": ["O6–O7", "P5–O6"], "free_energy_at_25_C_kJ_per_mol": {"ωB97M-V": 91.2, "PBE0-D3(BJ)": 69.7, "r²SCAN-D4": 41.6, "LC-ωPBE-D3(BJ)": 108.7, "ωB97M-V in C-PCM": 90.9}, "energy_without_thermal_terms_by_ωB97M-V_kJ_per_mol": 32.0, "centre": "Si2", "centre's_charge": 1.68, "centre's_neighbours": [{"atoms": "Si2–P5", "group": "PH₂, which leaves", "length_ang": 2.257, "bond_order": 0.85, "charge": -0.08}, {"atoms": "Si2–O1", "group": "OH", "length_ang": 1.64, "bond_order": 0.75, "charge": -0.91, "hydrogen_bonds_accepted": 0, "angle_from_the_leaving_atom": 116}, {"atoms": "Si2–O3", "group": "OH", "length_ang": 1.63, "bond_order": 0.77, "charge": -0.94, "hydrogen_bonds_accepted": 0, "angle_from_the_leaving_atom": 107}, {"atoms": "Si2–O4", "group": "OH", "length_ang": 1.633, "bond_order": 0.76, "charge": -0.94, "hydrogen_bonds_accepted": 0, "angle_from_the_leaving_atom": 106}], "other_changing_bonds": [{"atoms": "P5–O6", "length_ang": 2.429, "bond_order": 0.24}, {"atoms": "O6–O7", "length_ang": 1.673, "bond_order": 0.72}]}, {"point": "intermediate 3", "what": "an intermediate with the bond whole, after the oxidant has split", "molecules": "SiH₆PO₄⁺ + C₂H₃O₂⁻ + 3 H₂O", "free_energy_at_25_C_kJ_per_mol": {"ωB97M-V": -282.7, "PBE0-D3(BJ)": -292.3, "r²SCAN-D4": -293.5, "LC-ωPBE-D3(BJ)": -299.6, "ωB97M-V in C-PCM": -275.2}, "energy_without_thermal_terms_by_ωB97M-V_kJ_per_mol": -342.3, "centre": "Si2", "centre's_charge": 1.72, "centre's_neighbours": [{"atoms": "Si2–P5", "group": "PH₂(O), which leaves", "length_ang": 2.306, "bond_order": 0.68, "charge": 0.87}, {"atoms": "Si2–O1", "group": "OH", "length_ang": 1.609, "bond_order": 0.82, "charge": -0.94, "hydrogen_bonds_accepted": 0, "angle_from_the_leaving_atom": 107}, {"atoms": "Si2–O3", "group": "OH", "length_ang": 1.611, "bond_order": 0.81, "charge": -0.93, "hydrogen_bonds_accepted": 0, "angle_from_the_leaving_atom": 104}, {"atoms": "Si2–O4", "group": "OH", "length_ang": 1.62, "bond_order": 0.78, "charge": -0.93, "hydrogen_bonds_accepted": 0, "angle_from_the_leaving_atom": 106}], "imaginary_modes_counted_as_real_per_cm": ["73i"]}, {"point": "saddle 5", "what": "Between the two ends of its descents, H19 moves from O6 to O7.", "unstable_mode_per_cm": "96i", "that_mode_mostly_changes": ["O7–H19"], "free_energy_at_25_C_kJ_per_mol": {"ωB97M-V": -265.9, "PBE0-D3(BJ)": -271.6, "r²SCAN-D4": -271.3, "LC-ωPBE-D3(BJ)": -281.2, "ωB97M-V in C-PCM": -257.0}, "energy_without_thermal_terms_by_ωB97M-V_kJ_per_mol": -317.4, "centre": "Si2", "centre's_charge": 1.73, "centre's_neighbours": [{"atoms": "Si2–P5", "group": "PH₂(O), which leaves", "length_ang": 2.32, "bond_order": 0.65, "charge": 0.84}, {"atoms": "Si2–O1", "group": "OH", "length_ang": 1.61, "bond_order": 0.81, "charge": -0.93, "hydrogen_bonds_accepted": 0, "angle_from_the_leaving_atom": 103}, {"atoms": "Si2–O3", "group": "OH", "length_ang": 1.612, "bond_order": 0.8, "charge": -0.94, "hydrogen_bonds_accepted": 0, "angle_from_the_leaving_atom": 104}, {"atoms": "Si2–O4", "group": "OH", "length_ang": 1.598, "bond_order": 0.84, "charge": -0.94, "hydrogen_bonds_accepted": 0, "angle_from_the_leaving_atom": 106}], "other_changing_bonds": [{"atoms": "O7–H19", "length_ang": 2.8, "bond_order": 0}]}, "intermediate 1", "saddle 2", "intermediate 2", "saddle 3", "the products' complex"], "barrier_at_25_C_kJ_per_mol": {"ωB97M-V": 91.2, "PBE0-D3(BJ)": 69.7, "r²SCAN-D4": 41.6, "LC-ωPBE-D3(BJ)": 108.7, "ωB97M-V in C-PCM": 90.9}}, "net_reaction": {"about": "That bond's reaction with the neutral reagent, between separate molecules in the continuum with no explicit water, each at 1 mol/L but for water, which is pure. The path's own products may differ from these, as by taking up water. Against eight measured equilibria, ωB97M-V's net reactions are 28 kJ/mol (109%) too favourable for the four in which HF replaces a borate's OH, and 6 (47%) off on average for the rest.", "smiles": "CC(=O)OO + O[Si](O)(O)P >> CC(=O)O + O[Si](O)(O)OP", "free_energy_at_25_C_kJ_per_mol": {"ωB97M-V": -409.3, "PBE0-D3(BJ)": -385.5, "r²SCAN-D4": -385.4, "LC-ωPBE-D3(BJ)": -401.5, "CCSD(T)": -412.6, "ωB97M-V in C-PCM": -411.1}, "energy_without_thermal_terms_by_ωB97M-V_kJ_per_mol": -417.0}, "other_saddles_or_held_points": {"about": "These are the structures' own B3LYP-D4 energies, with no thermal terms, above the reactants' complex. None is on the paths above.", "list": [{"between": ["the products' complex", "an adduct, after the oxidant has split"], "is_a_saddle": true, "energy_kJ_per_mol": -339.2, "changing_bonds_ang": ["Si–P 2.82"]}, {"between": ["an intermediate with the bond whole, after the oxidant has split", "an intermediate with the bond whole, after the oxidant has split"], "is_a_saddle": true, "energy_kJ_per_mol": -312.7, "changing_bonds_ang": ["O–H 1.20", "O–H 1.21"]}, {"between": ["the products' complex", "an adduct, after the oxidant has split"], "is_a_saddle": true, "energy_kJ_per_mol": -312.2, "changing_bonds_ang": ["Si–P 2.63", "O–H 1.32", "O–H 1.11"]}, {"between": ["intermediate 1", "an adduct, after the oxidant has split"], "is_a_saddle": true, "energy_kJ_per_mol": -304.3, "changing_bonds_ang": ["Si–O 2.18", "O–H 1.05", "O–H 1.48"]}, {"between": ["the products' complex", "intermediate 3"], "is_a_saddle": true, "energy_kJ_per_mol": -301.8, "changing_bonds_ang": ["Si–P 2.30", "Si–O 2.96"]}, {"between": ["the reactants' complex", "an intermediate with the bond whole, after the oxidant has split"], "is_a_saddle": true, "energy_kJ_per_mol": 44.1, "changing_bonds_ang": ["P–O 2.32", "O–O 1.69"]}, {"between": ["the products' complex", "an adduct"], "is_a_saddle": true, "energy_kJ_per_mol": 59.9, "changing_bonds_ang": ["Si–P 2.38", "P–O 2.57", "O–O 1.65"]}]}, "starts_in_the_search": 8523, "doubts": ["Some of these results are doubtful; see the notes after them."], "series": ["Si(OH)₃ bound to a dopant, in which what changes is the group that leaves", "Si(OH)₃–PH₂ with each etchant"], "structures_ang": {"the separate cluster": ["O 1.069 0.463 -1.525", "Si 0.269 0.329 -0.095", "O -0.552 1.698 0.315", "O 1.518 0.201 0.961", "P -1.183 -1.387 -0.182", "H 0.553 0.509 -2.344", "H -1.423 1.864 -0.079", "H 1.319 0.126 1.906", "H -0.172 -2.386 -0.179", "H -1.397 -1.416 1.223"], "the reactants' complex": ["O -2.007 2.109 -2.724", "Si -0.888 1.033 -2.180", "O -1.590 0.470 -0.806", "O 0.491 1.865 -1.886", "P -0.432 -0.672 -3.581", "O 1.093 -1.848 -0.583", "O 1.110 -2.272 0.783", "C -0.063 -2.068 1.419", "C 0.021 -2.528 2.841", "O -1.035 -1.562 0.895", "O 2.161 0.524 -0.248", "O 1.206 1.163 2.154", "O -1.329 1.978 1.537", "H -1.816 2.606 -3.533", "H -1.265 -0.343 -0.354", "H 1.189 1.420 -1.338", "H -0.210 0.181 -4.697", "H -1.792 -0.936 -3.899", "H 1.558 -0.954 -0.513", "H -0.901 -3.070 3.094", "H 0.903 -3.156 3.020", "H 0.079 -1.630 3.478", "H 3.127 0.607 -0.273", "H 1.872 0.767 0.680", "H 0.280 1.467 1.970", "H 1.108 0.386 2.725", "H -1.375 2.927 1.344", "H -1.496 1.534 0.676"], "saddle 1": ["O 1.457 0.303 -4.192", "Si 1.326 -0.080 -2.600", "O 2.365 -1.297 -2.280", "O 1.668 1.332 -1.866", "P -0.735 -0.739 -1.941", "O -1.697 -0.247 0.203", "O -2.381 0.202 1.658", "C -2.115 1.443 1.988", "C -2.885 1.891 3.208", "O -1.340 2.186 1.388", "O 1.865 -2.962 -0.209", "O 1.246 1.501 0.767", "O 0.520 -1.104 1.402", "H 1.379 -0.411 -4.843", "H 2.203 -1.911 -1.518", "H 1.528 1.418 -0.884", "H -0.894 -1.901 -2.739", "H -1.526 0.141 -2.713", "H -0.869 -0.653 0.619", "H -2.184 2.360 3.914", "H -3.610 2.655 2.885", "H -3.419 1.064 3.693", "H 1.307 -3.714 -0.467", "H 2.656 -3.359 0.191", "H 0.320 1.790 0.950", "H 1.817 2.107 1.264", "H 0.989 -0.253 1.261", "H 1.008 -1.764 0.862"], "intermediate 1": ["O -1.809 0.755 -1.358", "Si -0.300 0.769 -0.765", "O 0.211 2.293 -0.582", "O -0.243 -0.137 0.595", "P 1.032 -0.281 -2.291", "O 2.486 -0.478 -1.884", "O -3.343 -1.227 -0.422", "C -3.197 -1.925 0.583", "C -4.212 -2.927 1.044", "O -2.127 -1.860 1.354", "O 4.181 1.402 -0.985", "O 2.497 2.525 0.754", "O 1.714 0.358 2.253", "H -2.403 0.023 -1.038", "H 1.067 2.469 -0.095", "H 0.491 0.010 1.277", "H 0.391 -1.505 -2.591", "H 0.891 0.414 -3.514", "H 3.559 0.724 -1.362", "H -5.084 -2.925 0.380", "H -4.518 -2.689 2.074", "H -3.752 -3.927 1.060", "H -1.448 -1.195 1.032", "H 4.430 1.964 -1.733", "H 3.198 2.198 0.122", "H 2.802 3.379 1.096", "H 1.409 0.607 3.139", "H 2.078 1.188 1.857"], "saddle 2": ["O -0.715 -0.022 3.151", "Si -0.467 1.007 1.890", "O 0.933 0.952 1.065", "O -0.373 2.454 2.723", "P -2.329 1.520 0.662", "O -2.534 0.933 -0.732", "O -0.775 0.949 -2.565", "C 0.050 -0.068 -2.593", "C 1.136 0.029 -3.622", "O -0.038 -1.021 -1.809", "O 2.073 -1.275 -0.056", "O -1.013 -1.041 0.801", "O 0.796 -2.924 1.747", "H -0.663 0.396 4.025", "H 1.295 0.129 0.653", "H -0.138 3.252 2.227", "H -3.417 1.221 1.511", "H -2.372 2.931 0.636", "H -1.462 0.890 -1.798", "H 1.506 -0.970 -3.883", "H 0.793 0.567 -4.515", "H 1.967 0.603 -3.176", "H 1.494 -1.352 -0.846", "H 2.979 -1.195 -0.391", "H -0.463 -1.753 1.204", "H -0.772 -1.033 -0.152", "H 1.444 -2.446 1.183", "H 1.065 -2.731 2.658"], "intermediate 2": ["O -0.621 -0.320 3.268", "Si 0.142 0.720 2.220", "O 1.779 0.987 2.131", "O -0.193 2.118 3.160", "P -1.135 1.647 0.548", "O -1.270 0.970 -0.827", "O 0.614 0.609 -2.505", "C 1.632 -0.153 -2.182", "C 2.664 -0.287 -3.263", "O 1.739 -0.711 -1.086", "O -2.795 -1.237 -1.170", "O 0.375 -0.831 1.142", "O -1.553 -2.538 0.844", "H -0.968 0.119 4.060", "H 2.314 0.334 1.658", "H 0.361 2.892 2.984", "H -2.412 1.860 1.110", "H -0.677 2.975 0.405", "H -0.086 0.710 -1.761", "H 3.479 -0.945 -2.941", "H 2.191 -0.687 -4.173", "H 3.060 0.710 -3.511", "H -2.252 -0.412 -1.089", "H -2.576 -1.602 -2.041", "H 0.814 -0.742 0.244", "H -0.392 -1.493 1.061", "H -2.084 -2.136 0.104", "H -2.149 -2.558 1.609"], "saddle 3": ["O 3.300 1.224 -0.790", "Si 1.747 0.741 -0.487", "O 0.449 1.608 -1.047", "O 1.481 -0.552 0.491", "P 1.770 -0.777 -2.423", "O 0.554 -1.766 -2.550", "O -1.625 -1.189 -1.694", "C -1.851 -1.268 -0.435", "C -3.235 -0.907 0.040", "O -0.970 -1.600 0.399", "O -0.222 1.864 2.514", "O 1.817 1.851 1.004", "O -1.170 -0.622 2.930", "H 3.752 0.954 -1.601", "H 0.032 1.343 -1.879", "H 0.622 -1.035 0.375", "H 2.928 -1.585 -2.370", "H 1.969 -0.172 -3.689", "H -0.489 -1.470 -2.078", "H -3.527 -1.542 0.888", "H -3.206 0.136 0.397", "H -3.971 -0.980 -0.770", "H -0.575 0.943 2.672", "H -0.953 2.354 2.106", "H 2.089 2.772 0.854", "H 0.976 1.861 1.613", "H -0.561 -1.129 3.489", "H -1.131 -1.057 2.042"], "the products' complex": ["O 0.170 -2.026 -1.643", "Si -0.091 -2.002 -0.037", "O -1.259 -0.865 0.211", "O -0.532 -3.517 0.382", "P 1.574 2.040 0.506", "O 1.218 -1.635 0.881", "O -0.176 0.368 -2.855", "C -0.823 1.329 -2.439", "C -0.899 2.643 -3.155", "O -1.492 1.303 -1.301", "O 1.424 0.961 1.558", "O -1.103 0.440 2.518", "O 0.888 -3.768 2.755", "H 0.045 -1.165 -2.117", "H 0.427 -3.530 3.575", "H -0.198 -3.813 1.260", "H 0.492 2.934 0.454", "H 1.696 1.541 -0.801", "H 1.362 -0.684 1.125", "H -0.291 3.374 -2.595", "H -0.507 2.549 -4.174", "H -1.934 3.013 -3.168", "H -1.069 -0.110 3.316", "H 2.705 2.852 0.690", "H -0.169 0.697 2.337", "H -1.302 -0.440 1.117", "H 1.232 -2.922 2.405", "H -1.388 0.434 -0.804"], "saddle 4": ["O -0.880 2.562 -3.837", "Si -0.572 1.767 -2.436", "O -1.960 1.089 -1.917", "O 0.046 2.925 -1.464", "P 0.983 0.134 -2.533", "O 1.450 -0.860 -0.366", "O 1.697 -1.499 1.161", "C 0.748 -2.337 1.498", "C 1.028 -3.028 2.812", "O -0.265 -2.561 0.836", "O -0.933 1.171 2.184", "O 1.196 1.664 0.630", "O -1.977 -0.492 0.246", "H -1.343 2.092 -4.547", "H -1.952 0.475 -1.134", "H 0.512 2.593 -0.653", "H 1.907 0.679 -3.457", "H 0.359 -0.814 -3.376", "H 1.426 0.083 -0.028", "H 0.157 -2.888 3.470", "H 1.136 -4.105 2.611", "H 1.936 -2.651 3.299", "H -1.410 0.600 1.535", "H -1.502 1.945 2.309", "H 0.458 1.546 1.290", "H 1.949 2.025 1.121", "H -1.341 -1.242 0.324", "H -2.851 -0.873 0.419"], "intermediate 3": ["O 0.915 1.342 -1.217", "Si -0.543 1.369 -0.536", "O -1.510 2.370 -1.347", "O -0.590 1.612 1.065", "P -1.463 -0.718 -0.875", "O -0.763 -1.922 -0.142", "O 2.523 -0.191 0.044", "C 2.668 -1.425 -0.297", "C 2.454 -1.751 -1.763", "O 2.970 -2.322 0.516", "O 1.360 0.319 2.342", "O -3.922 2.893 -0.406", "O -0.277 -1.815 2.313", "H 1.623 0.739 -0.786", "H -2.424 2.595 -1.003", "H 0.123 1.207 1.635", "H -1.430 -1.055 -2.236", "H -2.836 -0.700 -0.565", "H -0.581 -1.846 0.892", "H 3.152 -1.161 -2.377", "H 1.435 -1.458 -2.061", "H 2.600 -2.820 -1.963", "H 1.960 0.112 1.564", "H 1.917 0.661 3.058", "H -4.609 2.833 -1.088", "H -4.009 3.790 -0.046", "H -1.078 -1.614 2.823", "H 0.334 -1.044 2.458"], "saddle 5": ["O 0.018 0.409 3.717", "Si 0.158 0.316 2.116", "O 0.723 1.672 1.452", "O 0.831 -1.075 1.709", "P -2.042 0.205 1.386", "O -2.247 0.136 -0.201", "O 0.433 -0.775 -1.902", "C 1.227 -1.730 -1.642", "C 1.579 -2.681 -2.767", "O 1.730 -1.928 -0.498", "O -0.715 -0.392 -4.327", "O -0.780 2.639 4.885", "O 0.608 1.756 -1.138", "H -0.278 1.262 4.152", "H 0.743 1.758 0.443", "H 1.168 -1.332 0.769", "H -2.716 -0.939 1.831", "H -2.804 1.277 1.883", "H -1.645 0.692 -0.731", "H 2.277 -3.462 -2.439", "H 0.657 -3.148 -3.148", "H 2.022 -2.114 -3.600", "H -0.871 -1.262 -4.723", "H -0.279 -0.586 -3.458", "H -1.606 2.969 4.495", "H -0.144 3.363 4.762", "H 1.345 2.172 -1.610", "H 0.608 0.797 -1.418"]}, "notes_on_the_results": {"doubts": ["The structures' own method gives a barrier 37 kJ/mol lower, so ωB97M-V's own saddle may lie elsewhere."]}, "run_times": ["search by a learned potential (OrbMol-v2) plus a model of solvation, 2 runs (28 atoms): 576 to 840 s each on 32 vCPUs (AMD EPYC, Intel Xeon).", "convergence of saddles, with the descents to their ends, by B3LYP-D4 in C-PCM water, in PySCF, 14 runs (28 atoms): 332 to 1,381 s each on 8 vCPUs (AMD EPYC).", "relaxation of the lowest candidates by B3LYP-D4 in C-PCM water, in PySCF, 7 runs (28 atoms): 54 to 1,280 s each on 8 vCPUs (AMD EPYC, Intel Xeon).", "vibrations by B3LYP-D4 in C-PCM water, in PySCF, 10 runs (28 atoms): 465 to 926 s each on 32 vCPUs (AMD EPYC, Intel Xeon).", "def2-TZVPD single points in PySCF, in four functionals in SMD water, and in ωB97M-V also in C-PCM and a vacuum, 13 runs (28 atoms): 511 to 992 s each on 8 vCPUs (AMD EPYC, Intel Xeon).", "search by a learned potential (OrbMol-v2) plus a model of solvation, 3 runs (8 to 10 atoms): 22 to 279 s each on 4 vCPUs (AMD EPYC).", "relaxation of the lowest candidates by B3LYP-D4 in C-PCM water, in PySCF, 5 runs (8 to 18 atoms): 30 to 246 s each on 4 vCPUs (AMD EPYC, Intel Xeon).", "vibrations by B3LYP-D4 in C-PCM water, in PySCF, 4 runs (8 to 11 atoms): 50 to 157 s each on 4 vCPUs (AMD EPYC, Intel Xeon).", "search by a learned potential (OrbMol-v2) plus a model of solvation, 3 runs (11 to 18 atoms): 63 to 634 s each on 16 vCPUs (AMD EPYC).", "vibrations by B3LYP-D4 in C-PCM water, in PySCF (18 atoms): 214 s on 16 vCPUs (AMD EPYC).", "def2-TZVPD single points in PySCF, in four functionals in SMD water, and in ωB97M-V also in C-PCM and a vacuum, 5 runs (8 to 18 atoms): 44 to 325 s each on 4 vCPUs (AMD EPYC)."]}